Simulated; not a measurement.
{"formula": "NaZnPOS3", "space_group": "P1", "property": "band gap", "method": {"name": "HSE06, without phonons or spin–orbit coupling, but for the values that name the coupling", "program": "dft", "known_error": "In our tests on crystals other than halides to which it gave 4 to 6 eV, HSE06 missed 14 measured band gaps by 0.4 eV on average, nearly always too narrow, and 28 edges of absorption by as much, either way."}, "notes": ["HSE06's band edges were sought on its k-mesh, at points where the ground state's bands lie at or near their edges, and where its own levels pointed to a narrower gap. So a place that symmetry doesn't fix is usually taken from those bands, and is only rough.", "Coordinates of k are in the reciprocal axes of the conventional cell."], "values": {"band_gap_eV": 4.41, "gap_type": "indirect", "valence_top_at": "zone-boundary point k = (0.5, 0.5, 0.5)", "conduction_bottom_at": "near k = (0.36, −0.21, 0.09)", "least_direct_gap_eV": 4.55, "least_direct_gap_at": "near k = (0.37, −0.23, 0.1)", "band_gap_with_spin_orbit_eV": 4.4}, "structure": {"cell": {"a": 5.583, "b": 5.812, "c": 5.797, "alpha": 63.45, "beta": 63.34, "gamma": 64.79}, "sites": [["Na", "1a", 0, 0, 0], ["Zn", "1a", 0.3581, 0.5196, 0.5985], ["P", "1a", 0.1147, 0.2774, 0.362], ["O", "1a", 0.183, 0.2891, 0.5853], ["S", "1a", 0.0125, 0.9255, 0.5064], ["S", "1a", 0.4447, 0.3355, 0.0099], ["S", "1a", 0.7759, 0.5691, 0.2611]], "relaxed_in": "r²SCAN", "starting_structure": "a calculated one from the Open Quantum Materials Database"}, "ground_state": {"method": "r²SCAN", "program": "dft", "energy_above_hull_meV_per_atom": 58, "band_gap_eV": 3.62, "magnetic_order": "none"}, "notes_on_the_results": {"notes": ["The gap with spin–orbit coupling is HSE06's, less the 0.01 eV that the coupling takes from the gap in r²SCAN on this structure."]}, "run_times": {"this_property": ["HSE06 single point with band energies (7 atoms, 48 k-points, bands at 7 k-points): 24 s on 16 vCPUs (Intel Xeon).", "r²SCAN+SOC single point with band energies (7 atoms, 4×4×4 k-mesh, with a search for the band edges over many further k-points): 19 s on 16 vCPUs (Intel Xeon).", "Together these used 11 vCPU-minutes.", "Of these, the runs added for a study of the band edges with spin–orbit coupling (methods run: r²SCAN+SOC) used 5.1 vCPU-minutes.", "A calculation may also rest on runs that weren't added for it."]}}